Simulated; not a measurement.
{"formula": "SrRh2Ir", "space_group": "R-3m", "property": "orbital make-up of the electronic states", "method": {"name": "r²SCAN, with Löwdin's projections of the states", "program": "our DFT code", "known_error": "In our tests on 61 crystals, our DFT code and VASP agreed within 0.05 eV on a centre and 1 point on a share nine times in ten, but another choice of orbitals often changes a share by 10 to 60% of itself, and typically moves a centre by 0.1 eV, or by 0.3 for an early metal's d and 0.7 for a metal's p."}, "notes": ["Our DFT code projects the states on free atoms' orbitals, made orthogonal by Löwdin's method, and our own script averages over energy, so counts and shares are approximate.", "A shell's centre is the mean energy of the middle 80% of its filled states, over all its element's atoms, and its marks are the means around their 10% and 90% points. Its count includes its share of the bonds, so a formally empty shell has one too.", "Energies are from the Fermi level, and states are counted down to −12 eV. A shell may have gaps between its marks, so its centre is a mean and needn't be a level. Weight in a distant band can pull a mark far out, and the centre too.", "Densities of states are of both spins, and are converged to about 5%, except beside narrow peaks and in dips. Those at the Fermi level are averaged over about 0.1 eV, so beside a steep edge they take in its tail.", "The rest of the states lies in shells that aren't named, such as most elements' outer s, or in no orbital, as between the atoms. Most metals' empty p shells aren't projected on, so their neighbours' counts and shares take in part of that weight.", "The empty d shell of Sr is projected on for the shares, and not for the counts.", "The d shell of Sr is wide enough to take in part of the neighbours' states, so its weight at the Fermi level can be too high.", "These states are calculated without spin–orbit coupling, which would split Ir 5d."], "caution": "The crystal's structure or ground state is in some doubt; see the notes after the results.", "values": {"filled_shells": {"Rh 4d": {"electrons_per_atom": 8.3, "centre_eV": -2.37, "lower_mark_eV": -4.6, "upper_mark_eV": -0.6}, "Ir 5d": {"electrons_per_atom": 8.0, "centre_eV": -2.59, "lower_mark_eV": -4.7, "upper_mark_eV": -0.4}}, "states_at_the_fermi_level_per_eV_per_atom": 1.06, "mean_states_per_eV_per_atom_in_ranges_from_the_fermi_level": {"−1.5 to 0 eV": 1.49, "−0.3 to 0 eV": 1.25, "0 to 0.3 eV": 0.81, "0 to 1.5 eV": 0.69}, "shares_at_the_fermi_level_percent": {"Rh 4d": 49, "Ir 5d": 39, "Sr 4d": 5, "the rest": 7}, "states_at_the_fermi_level_per_eV_per_atom_of_its_element": {"Sr 4d": 0.22, "Rh 4d": 1.03, "Ir 5d": 1.67}}, "structure": {"cell": {"a": 5.45, "c": 25.918}, "sites": [["Sr", "3a", 0, 0, 0], ["Sr", "6c", 0, 0, 0.1408], ["Rh", "18h", 0.1598, 0.8402, 0.4125], ["Ir", "3b", 0, 0, 0.5], ["Ir", "6c", 0, 0, 0.329]], "relaxed_in": "r²SCAN", "starting_structure": "a calculated one from the Alexandria database"}, "ground_state": {"method": "r²SCAN", "program": "our DFT code", "energy_above_hull_meV_per_atom": 89, "magnetic_order": "ferromagnetic", "kind_of_order_is_decided_in_this_method": false}, "notes_on_the_results": {"notes": ["Within 1.5 eV of the Fermi level the density of states, per eV and atom and averaged over about 0.1 eV, is highest (2.09) at −0.80 eV. Within 1.5 eV of the Fermi level it is lowest (0.41) at the upper end of that range.", "The remaining notes are on the crystal's structure and ground state.", "The magnetic order is undecided, since the lowest states are too close to rank with confidence. DFT often gives a metal weak moments that the real one lacks, so this one's may not be real.", "The moments vanish in a run with spin–orbit coupling, so the magnetic order that is given may exist only without it."]}, "run_times": {"this_property": ["Our DFT code, r²SCAN single point with density of states, 2 runs (24 atoms, 196 k-points, 1,183-point k-mesh for the density of states, spin-polarised): 14 to 20 min each on 16 vCPUs (Intel Xeon).", "Of these, the runs added for the analysis of the shells (methods run: r²SCAN) used 3.8 vCPU-hours.", "Of these, the runs added for the analysis of the Fermi level (methods run: r²SCAN) used 5.4 vCPU-hours.", "A calculation may also rest on runs that weren't added for it."]}}